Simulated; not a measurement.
{"material": "amorphous SiO₂/largely crystalline HfO₂ with an oxide layer of 75% Li and 25% Al", "family": "dipole layers between amorphous silica and largely crystalline hafnia", "design": {"dopant": "Al", "codopant": "Li", "share": 75}, "added_cations_1e14_per_cm2": {"Al": 1.81, "Li": 5.44}, "method": "Learned potentials made this structure. NEP89 quenched the two films, and PET-MAD relaxed them, and then, with every mass set to 25 u, melted the middle of the stack at 5000 K, held it at 3200 K for 4.5 ps, cooled it to 1400 K in 9 ps and then to 100 K, and relaxed it. r²SCAN at 500 eV (PAW, Γ point, dipole correction) then relaxed it for up to 12 steps, towards 0.12 eV/Å. Atoms tagged 0 stayed where the potentials put them, and those tagged 2 moved as one body. The undoped stacks' and crystalline oxides' values were calculated beforehand in the DFT code, with the same PAW files. A threshold shift is the vacuum step of a blank, which is the same stack with a layer of HfO₂, less this stack's.", "check_against_measurements": "This method missed its check: for six elements, differences between mean shifts were 0.32 V off, where 0.25 was allowed and predicting no change gives 0.44. That supports a large change's direction, and not its size. The other quantities are unchecked. Measured with Al alone, in other stacks: +40 mV for each 10¹⁴/cm² (Suarez-Segovia et al., IEEE Electron Device Letters), and +0.12 V for 0.56 nm of its oxide (Zheng et al., IEEE Transactions on Electron Devices, 2022). No measured shift was compared for Li.", "limits": "There is no silicon channel, gate metal or fixed charge, and the layer was put at the interface by hand. The potentials have no explicit long-range electrostatics. PET-MAD's energies favour large dipoles more than r²SCAN's do, so it probably exaggerates differences between layers. The slab's free faces can set its gap. The melt's height is fixed by an assumed volume for each oxide, which the added thickness mostly repeats.", "note": "This is one small glass. Its step scatters from glass to glass by 0.6 to 1.2 V, depending on the layer, so only the mean of many is a prediction. A state's shares are as the DFT code divides it among the atoms, and another division would give other shares.", "zero_of_the_shifts": "The blank only adds HfO₂ to HfO₂, which should shift nothing, yet its vacuum step lies 0.26 ± 0.05 V from that of the stack with no layer, for an unknown cause. So the zero of these shifts is unsure by about that much, and those from the blank were mostly more negative than the measured ones.", "threshold_shift_of_all_cells_V": {"mean": -0.633, "standard_error": 0.081, "cells": 126, "mean_from_the_stack_with_no_layer": -0.372}, "r2SCAN": {"vacuum_step_hafnia_less_silica_eV": -0.322, "slab_gap_eV": 4.167, "highest_filled_state_shares": {"O": 0.96, "Si": 0.0, "Hf": 0.04, "Al": 0.0, "Li": 0.0}, "lowest_empty_state_shares": {"O": 0.63, "Si": 0.29, "Hf": 0.01, "Al": 0.01, "Li": 0.06}, "threshold_shift_V": -1.27, "largest_force_left_eV_per_angstrom": 0.079, "dopants": {"Al": {"effective_coordination_number": 4.3, "oxygen_bond_angstrom": 1.802, "share_of_its_oxygens_on_Si": 0.67, "share_of_its_oxygens_on_Hf": 0.56}, "Li": {"effective_coordination_number": 2.7, "oxygen_bond_angstrom": 1.914, "share_of_its_oxygens_on_Si": 0.85, "share_of_its_oxygens_on_Hf": 0.31}}, "Si_O_Si_bridges": 41, "oxygens_on_one_Si": 14, "O_O_bonds": 0}, "structure_from_the_learned_potentials": {"cell_angstrom": [10.5, 10.5, 27.0], "elements": "O O O Si O Si O Si O O O Si Si O Si O Si O O Si O O O Si Si O O O Si Si O Si O Si O Si O Si O Si O O Si O Si O O O O Si O O O O O O O O O O Si O Si O Si O O O O O Si O O O O O Hf O Hf Hf Hf Hf O O O O Hf O O Hf O O Hf O O Hf O O Hf O O O Hf O O O O Hf O Hf Hf O O O Hf O Hf O Hf O Hf O O Hf O O O O O O O O O O Hf Hf O Hf O Hf O O Hf O O O O Al O O Li Al Li O Li Li Li Li", "tags": "00010110010111000001011011011100011010101001101101001010110000110101000111112111221121212222221222112111212122122211121211122221211211212212211211111111111111", "positions_angstrom": [[5.747, 2.725, 7.407], [1.735, 3.892, 5.439], [0.318, 4.396, 7.585], [6.32, 2.961, 8.946], [6.294, 5.914, 7.268], [6.125, 3.632, 13.196], [1.329, 2.42, 11.476], [0.259, 4.372, 5.958], [9.318, 0.576, 5.177], [4.641, 6.176, 10.786], [5.131, 6.697, 5.172], [1.286, 4.964, 14.136], [0.899, 5.015, 9.009], [1.951, 1.083, 13.779], [8.843, 1.992, 5.837], [10.344, 5.91, 5.555], [7.461, 5.685, 8.37], [9.013, 8.357, 5.817], [1.593, 8.544, 7.541], [6.826, 6.638, 13.362], [6.5, 4.325, 5.216], [6.447, 9.495, 7.963], [10.216, 8.964, 9.881], [5.953, 2.95, 5.818], [1.096, 8.198, 9.118], [6.589, 7.537, 11.998], [3.918, 0.04, 8.404], [10.461, 4.366, 10.193], [0.088, 3.514, 11.555], [4.976, 9.189, 8.355], [9.634, 3.344, 5.347], [9.035, 6.769, 6.019], [1.346, 0.962, 8.21], [1.825, 1.03, 12.172], [6.669, 2.344, 12.286], [6.416, 5.857, 5.638], [0.682, 6.643, 9.058], [2.049, 9.017, 6.058], [7.203, 1.862, 9.817], [10.226, 0.905, 8.24], [7.012, 6.703, 9.575], [4.352, 7.884, 7.51], [3.193, 3.701, 6.167], [2.398, 4.607, 9.288], [5.815, 7.2, 10.622], [0.735, 9.336, 5.201], [2.273, 8.584, 10.101], [5.006, 8.693, 10.054], [9.304, 1.963, 7.406], [7.904, 1.794, 11.297], [8.743, 6.346, 7.592], [9.842, 10.011, 7.514], [4.488, 3.8, 12.974], [4.4, 3.028, 5.254], [0.446, 4.446, 12.824], [3.531, 5.275, 6.648], [4.991, 3.284, 9.786], [3.168, 0.533, 11.39], [7.236, 1.981, 5.502], [2.794, 10.474, 6.166], [9.833, 9.723, 5.913], [7.792, 6.409, 5.064], [9.904, 10.279, 10.84], [8.443, 0.21, 11.516], [3.943, 6.858, 6.274], [9.922, 1.022, 9.785], [7.516, 4.09, 8.686], [2.434, 6.053, 13.658], [2.828, 7.73, 5.461], [3.059, 2.506, 7.289], [2.815, 0.906, 7.519], [5.513, 6.906, 14.342], [2.246, 8.548, 18.284], [7.444, 8.11, 16.458], [9.321, 3.021, 18.408], [7.316, 5.556, 16.149], [0.51, 5.415, 21.506], [7.57, 0.596, 16.173], [9.304, 1.558, 16.924], [0.954, 9.255, 16.856], [2.261, 8.079, 20.401], [7.508, 5.416, 21.506], [9.198, 10.388, 18.045], [2.639, 0.231, 16.889], [7.51, 6.668, 19.922], [4.22, 8.258, 16.198], [9.259, 8.079, 20.404], [5.706, 8.33, 18.292], [7.507, 3.944, 20.118], [5.756, 2.828, 20.408], [0.508, 9.194, 20.118], [9.257, 4.268, 21.933], [7.51, 0.163, 21.512], [7.507, 1.417, 19.93], [1.718, 8.639, 15.099], [0.509, 0.162, 21.512], [5.763, 9.516, 21.934], [2.259, 4.266, 21.936], [1.988, 1.778, 15.722], [3.626, 8.649, 12.722], [7.512, 9.197, 20.115], [7.808, 2.983, 16.537], [7.55, 4.461, 17.87], [2.249, 3.739, 14.689], [5.754, 1.46, 21.884], [5.999, 3.222, 14.747], [2.257, 6.708, 21.874], [0.591, 4.38, 17.878], [5.759, 6.711, 21.876], [4.008, 5.415, 21.504], [6.002, 1.998, 16.49], [4.005, 3.942, 20.116], [9.257, 9.514, 21.936], [9.26, 1.458, 21.884], [3.35, 7.714, 14.372], [2.084, 5.685, 17.749], [5.803, 6.876, 16.555], [2.256, 1.456, 21.887], [9.07, 6.596, 15.835], [5.756, 4.27, 21.93], [3.98, 9.493, 17.821], [5.767, 3.083, 18.168], [0.236, 5.529, 15.216], [2.257, 2.825, 20.411], [0.508, 6.667, 19.921], [4.009, 6.668, 19.921], [2.261, 9.513, 21.931], [9.354, 5.462, 17.653], [9.261, 6.709, 21.878], [10.023, 7.993, 16.819], [5.739, 5.615, 18.143], [0.508, 1.415, 19.929], [2.387, 3.23, 18.29], [0.446, 2.887, 16.473], [9.257, 2.827, 20.41], [3.786, 4.78, 18.038], [4.006, 1.416, 19.929], [5.762, 8.079, 20.402], [0.24, 0.444, 15.829], [4.011, 0.163, 21.512], [4.013, 9.195, 20.118], [3.996, 2.293, 15.83], [7.341, 9.686, 17.643], [0.509, 3.942, 20.119], [0.572, 10.417, 11.978], [5.543, 0.297, 17.57], [4.285, 5.115, 16.062], [3.491, 9.261, 11.11], [8.246, 6.99, 14.013], [9.15, 2.754, 11.726], [4.125, 5.109, 9.437], [4.097, 3.806, 14.838], [4.69, 2.274, 11.42], [6.87, 5.028, 12.907], [8.097, 8.894, 8.25], [0.749, 10.009, 14.093], [3.151, 2.999, 9.283], [3.663, 5.367, 12.119]]}, "structure_after_r2SCAN": {"cell_angstrom": [10.5, 10.5, 27.0], "elements": "O O O Si O Si O Si O O O Si Si O Si O Si O O Si O O O Si Si O O O Si Si O Si O Si O Si O Si O Si O O Si O Si O O O O Si O O O O O O O O O O Si O Si O Si O O O O O Si O O O O O Hf O Hf Hf Hf Hf O O O O Hf O O Hf O O Hf O O Hf O O Hf O O O Hf O O O O Hf O Hf Hf O O O Hf O Hf O Hf O Hf O O Hf O O O O O O O O O O Hf Hf O Hf O Hf O O Hf O O O O Al O O Li Al Li O Li Li Li Li", "tags": "00010110010111000001011011011100011010101001101101001010110000110101000111112111221121212222221222112111212122122211121211122221211211212212211211111111111111", "positions_angstrom": [[5.747, 2.725, 7.407], [1.735, 3.892, 5.439], [0.318, 4.396, 7.585], [6.345, 2.925, 8.926], [6.294, 5.914, 7.268], [6.109, 3.468, 12.872], [1.308, 2.306, 11.393], [0.259, 4.372, 5.958], [9.318, 0.576, 5.177], [4.65, 6.15, 10.606], [5.131, 6.697, 5.172], [1.311, 4.687, 14.007], [0.905, 4.959, 9.02], [2.047, 0.868, 13.647], [8.843, 1.992, 5.837], [10.344, 5.91, 5.555], [7.461, 5.685, 8.37], [9.013, 8.357, 5.817], [1.593, 8.544, 7.541], [6.924, 6.385, 13.105], [6.5, 4.325, 5.216], [6.447, 9.501, 7.922], [10.195, 8.863, 9.808], [5.953, 2.95, 5.818], [1.089, 8.135, 9.088], [6.643, 7.462, 11.883], [3.918, 0.04, 8.404], [10.447, 4.274, 10.159], [0.035, 3.363, 11.488], [4.98, 9.199, 8.333], [9.634, 3.344, 5.347], [9.035, 6.769, 6.019], [1.346, 0.962, 8.21], [1.836, 0.915, 12.076], [6.625, 2.106, 12.065], [6.416, 5.857, 5.638], [0.692, 6.58, 9.029], [2.049, 9.017, 6.058], [7.263, 1.755, 9.636], [10.226, 0.905, 8.24], [7.043, 6.778, 9.496], [4.352, 7.884, 7.51], [3.193, 3.701, 6.167], [2.405, 4.554, 9.304], [5.812, 7.194, 10.536], [0.735, 9.336, 5.201], [2.27, 8.527, 10.05], [5.016, 8.693, 10.014], [9.304, 1.963, 7.406], [7.901, 1.617, 11.14], [8.743, 6.346, 7.592], [9.842, 10.011, 7.514], [4.467, 3.596, 12.64], [4.4, 3.028, 5.254], [0.307, 4.236, 12.802], [3.531, 5.275, 6.648], [5.02, 3.207, 9.776], [3.176, 0.471, 11.242], [7.236, 1.981, 5.502], [2.794, 10.474, 6.166], [9.833, 9.723, 5.913], [7.792, 6.409, 5.064], [9.897, 10.158, 10.778], [8.403, 0.031, 11.385], [3.943, 6.858, 6.274], [9.932, 0.95, 9.78], [7.516, 4.09, 8.686], [2.369, 5.796, 13.411], [2.828, 7.73, 5.461], [3.059, 2.506, 7.289], [2.815, 0.906, 7.519], [5.604, 6.556, 14.051], [2.28, 8.045, 17.836], [7.487, 7.742, 16.025], [9.326, 2.518, 17.916], [7.366, 5.206, 15.78], [0.534, 4.773, 20.982], [7.599, 0.163, 15.7], [9.296, 1.196, 16.386], [0.774, 8.982, 16.808], [2.285, 7.437, 19.877], [7.533, 4.774, 20.982], [9.295, 9.996, 17.537], [2.599, -0.141, 16.711], [7.535, 6.026, 19.398], [4.224, 7.917, 15.826], [9.284, 7.437, 19.88], [5.746, 7.87, 17.827], [7.532, 3.302, 19.594], [5.781, 2.186, 19.884], [0.533, 8.552, 19.594], [9.282, 3.626, 21.409], [7.535, -0.479, 20.988], [7.532, 0.775, 19.406], [1.52, 8.291, 14.954], [0.534, -0.48, 20.988], [5.788, 8.874, 21.409], [2.284, 3.624, 21.412], [2.038, 1.512, 15.655], [3.543, 8.548, 12.631], [7.536, 8.554, 19.591], [7.789, 2.598, 16.035], [7.531, 4.012, 17.44], [2.292, 3.464, 14.465], [5.778, 0.818, 21.36], [5.985, 3.049, 14.413], [2.282, 6.066, 21.35], [0.565, 4.035, 17.368], [5.783, 6.069, 21.352], [4.032, 4.773, 20.98], [6.028, 1.558, 15.997], [4.03, 3.3, 19.592], [9.282, 8.872, 21.412], [9.285, 0.816, 21.36], [3.139, 7.499, 14.187], [2.171, 5.176, 17.46], [5.797, 6.472, 16.147], [2.281, 0.814, 21.363], [9.083, 6.292, 15.616], [5.781, 3.628, 21.406], [3.98, 9.109, 17.46], [5.768, 2.581, 17.698], [0.375, 5.232, 15.213], [2.281, 2.183, 19.887], [0.533, 6.025, 19.397], [4.034, 6.026, 19.396], [2.286, 8.871, 21.407], [9.305, 5.016, 17.337], [9.286, 6.067, 21.354], [9.965, 7.548, 16.876], [5.76, 5.128, 17.722], [0.533, 0.773, 19.405], [2.368, 2.636, 17.615], [0.327, 2.605, 15.93], [9.282, 2.185, 19.886], [3.862, 4.268, 17.605], [4.03, 0.774, 19.405], [5.786, 7.437, 19.878], [0.333, 0.123, 15.538], [4.036, -0.479, 20.987], [4.038, 8.553, 19.593], [4.066, 1.922, 15.414], [7.382, 9.284, 17.219], [0.534, 3.3, 19.595], [0.578, 10.301, 11.882], [5.588, -0.154, 17.088], [4.292, 4.821, 15.679], [3.485, 9.197, 11.047], [8.393, 6.628, 13.714], [9.11, 2.587, 11.627], [4.147, 5.065, 9.261], [4.11, 3.489, 14.488], [4.652, 2.012, 11.306], [6.894, 4.818, 12.488], [8.04, 8.783, 8.335], [0.876, 9.778, 13.952], [3.134, 2.937, 9.418], [3.643, 5.222, 11.872]]}, "run_times": ["melt and quench of 2 cells with the learned potential PET-MAD, 64 runs (158 atoms): 1,994 to 8,509 s each on 4 vCPUs (AMD EPYC, Intel Xeon).", "r²SCAN relaxation, 126 runs (158 atoms): 89 to 1,089 s each on 16 vCPUs (AMD EPYC, Intel Xeon).", "HSE06 single point, 4 runs (158 atoms): 384 to 628 s each on 16 vCPUs (AMD EPYC, Intel Xeon)."]}